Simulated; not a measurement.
{"step": "CCCHCHO* + O* → CCCHCO* + OH*", "face": "Rh(100)", "about": "Part of a network of reactions for the thermal atomic layer deposition of Rh on itself. The slab was cut from the crystal at rev-vdW-DF2's lattice (a = 3.811 Å), and is 7.6 Å thick, with its lowest 60% of atoms held. In rev-vdW-DF2 its surface energy is 14% above that of the lowest face that was tried, (111). In rev-vdW-DF2's tests of this slab with Cl, CO and an adatom, a finer k-mesh than the energies' moved an energy of adsorption by up to 0.01 eV (0.6%), a wider cell (where the site was the same) by 0.007 eV (0.4%), and more held layers by 0.02 eV (1.1%), where the percentages are of those energies' mean size.", "method": "Plane-wave PAW DFT in our DFT code. rev-vdW-DF2 made the structures and vibrations, from starts that learned potentials proposed, and r²SCAN+rVV10, optB88-vdW and RPBE are single points on those structures. optB88-vdW is close kin to rev-vdW-DF2, so their agreement shows little, and RPBE has no dispersion, so it binds large fragments too weakly. A star marks what is adsorbed. Each fragment is alone in its cell on a clean face, where a film that grows is crowded and rough. Energies are electronic, with no zero-point energy unless they say so. The slab is Rh80, with its lowest 48 atoms held, in a cell of 1.16 nm² by 25 Å, with a dipole correction. Its k-mesh is 2×2 shifted for structures and 3×3 for energies, which are extrapolated from a Gaussian smearing of 0.2 eV. Each energy had a search for lower electronic states. rev-vdW-DF2's also tested for a magnet, and the other methods have spin only where it found one. Wavenumbers are with the slab held still, so by the reduced mass the stretch of a bond to one of its atoms is too low, by up to about half where that atom is much the lighter. Reactants and products are each at their lowest found, and apart, from runs that aren't among those timed here. Atoms count as bonded within 1.22 times the sum of their covalent radii plus 0.1 Å, and hollows of different stacking aren't told apart.", "search": "The learned potential PET-MAD began 18 scans and 40 guesses with the bonds half made, and refined the lowest, which it also tried at 24 other places. Another learned potential climbed from 32 copies of the lowest tops. DFT tried 4 of the lowest paths, and a lower one may exist. Moves between sites and conformers are taken to be faster than the step. One calculator jumped between all these structures, which is the likely cause of any warning on its trajectory's energy.", "known_errors": ["Against 15 barriers of small molecules on Ru, Rh, Ir and NiAl, derived from measurements (three are those of functionals that match molecular beams, one of them RPBE), the mean absolute error was 0.41 eV (46% of the mean size) in rev-vdW-DF2, 0.50 (55%) in r²SCAN+rVV10, 0.35 (39%) in optB88-vdW and 0.16 (18%) in RPBE. On average rev-vdW-DF2 put the 7 from the gas 0.56 eV (77%) too low, the 5 splittings on the surface 0.29 eV (31%) too low and the 3 recombinations 0.28 eV (22%) too high. In rev-vdW-DF2, 29 differences between them of over 0.2 eV (0.87 on average) were 58% off, and 86% had the right sign. So rev-vdW-DF2 missed our pass mark (0.2 eV and 25%, with differences under 50% off and 85% right in sign). RPBE met it. Trends between faces are barely tested. No measured case had a halogen, a precursor or a large ligand, or was on Mo or a silicide.", "A random 162 steps were searched again on PET-MAD alone, about three times as hard and from another seed. In rev-vdW-DF2 its top was over 0.1 eV lower (about 14% of a typical barrier) in 24, and that much higher in 11. Only 10 of the lower ones were converged saddles that lead to the products, and those were at most 0.5 eV lower.", "As a test of the program alone, VASP made r²SCAN+rVV10 single points on the same structures for 1099 steps of smaller fragments without spin. Its barriers differed from our DFT code's by a mean 0.004 eV (0.6% of their mean size), and by at most 0.03."], "outcome": "The top is a saddle that was converged on DFT's forces, with a negative curvature along its mode. DFT relaxations from its two sides gave the structures before and after it. Those could stop at 0.05 eV/Å, so either may be a shelf and no true minimum.", "top_above_the_reactants_eV": {"rev-vdW-DF2": 1.45, "r²SCAN+rVV10": 1.59, "optB88-vdW": 1.49, "RPBE": 1.41, "range": "0.18 eV, 12% of their mean size (0.14 eV without RPBE)"}, "reaction_energy_eV": {"rev-vdW-DF2": -0.03, "r²SCAN+rVV10": 0.0, "optB88-vdW": -0.01, "RPBE": -0.22, "range": "0.22 eV, of values near zero (0.03 eV without RPBE)", "signs": "too near zero to tell"}, "rates": {"about": "By transition-state theory, at kT/h over the highest in free energy of the top and the two sides, with no tunnelling, diffusion or count of equivalent paths. Where two fragments meet, a constant is per site, and is to be multiplied by both coverages. The adsorbate's atoms vibrate harmonically on a rigid slab, with imaginary modes and those under 50 cm⁻¹ raised to that, which understates the entropy of what is loosely bound.", "°C": [200, 300, 400], "forward": {"rev-vdW-DF2_zero_point_change_to_the_top_eV": -0.12, "rev-vdW-DF2_prefactor_over_the_top_at_300_°C_per_s": "3.2e+12", "log10_rate_constant_per_s": {"rev-vdW-DF2": [-1.7, 0.8, 2.6], "r²SCAN+rVV10": [-3.2, -0.4, 1.5], "optB88-vdW": [-2.1, 0.5, 2.3], "RPBE": [-1.3, 1.2, 2.9], "range": [1.9, 1.6, 1.4], "range_without_RPBE": [1.5, 1.2, 1.1]}}, "backward": {"rev-vdW-DF2_zero_point_change_to_the_top_eV": -0.11, "rev-vdW-DF2_prefactor_over_the_top_at_300_°C_per_s": "8.1e+11", "log10_rate_constant_per_s": {"rev-vdW-DF2": [-2.7, -0.1, 1.6], "r²SCAN+rVV10": [-3.8, -1.1, 0.8], "optB88-vdW": [-2.8, -0.3, 1.5], "RPBE": [-4.2, -1.5, 0.5], "range": [1.5, 1.4, 1.1], "range_without_RPBE": [1.1, 1.0, 0.8]}}}, "in_rev-vdW-DF2": {"apart": {"CCCHCHO*": "C to 4 Rh; C to 2 Rh; C to 1 Rh (×2); O to 1 Rh", "O*": "O to 4 Rh", "CCCHCO*": "C to 4 Rh; C to 2 Rh (×2); C to 1 Rh", "OH*": "O to 2 Rh"}, "along_the_path": {"before": {"eV_against_the_top_on_the_structures_mesh": -0.93, "parting_C5–H6_Å": 1.11, "forming_H6–O8_Å": 3.01, "bonded": "C to 4 Rh; C to 2 Rh; C to 1 Rh (×2); O to 1 Rh; O to 4 Rh"}, "top": {"eV_against_the_top_on_the_structures_mesh": 0.0, "parting_C5–H6_Å": 1.4, "forming_H6–O8_Å": 1.18, "bonded": "C to 4 Rh; C to 2 Rh; C to 1 Rh (×2); O to 1 Rh; O to 2 Rh"}, "after": {"eV_against_the_top_on_the_structures_mesh": -0.8, "parting_C5–H6_Å": 2.44, "forming_H6–O8_Å": 0.98, "bonded": "C to 4 Rh; C to 2 Rh; C to 1 Rh (×2); O to 2 Rh"}}, "at_the_top": {"bonds_to_the_slab_Å": {"C1–Rh(s)": [1.98, 2.03, 2.27, 2.42], "C2–Rh(s)": [2.06, 2.16], "C3–Rh(s)": [2.19], "C5–Rh(s)": [2.14], "O7–Rh(s)": [2.13], "O8–Rh(s)": [1.96, 2.04]}, "own_bonds_Å": {"C1–C2": 1.38, "C2–C3": 1.44, "C3–H4": 1.1, "C3–C5": 1.45, "C5–H6": 1.4, "C5–O7": 1.28, "H6–O8": 1.18}, "bader_charge_e": -1.34, "bader_charges_e": {"C1": -0.31, "C2": -0.21, "C3": -0.03, "H4": 0.09, "C5": 0.53, "H6": 0.42, "O7": -1.0, "O8": -0.82}, "work_function_eV": {"clean": 5.37, "with_it": 5.35}, "d_band_centre_of_the_bonded_atoms_when_clean_eV": -1.69, "largest_move_of_a_slab_atom_Å": 0.19, "wavenumbers_cm-1": "1222i 131 195 233 281 287 324 351 371 429 468 493 560 575 633 779 980 996 1106 1203 1296 1350 1390 3034", "structure_Å": "C1 0.00 0.00 1.05; C2 -0.07 1.25 1.64; C3 -1.15 2.03 2.19; H4 -0.98 3.03 2.61; C5 -2.48 1.48 1.98; H6 -2.66 0.09 1.90; O7 -3.61 2.05 2.11; O8 -2.87 -1.01 1.55; Rh(s) -1.38 -1.20 0.16; Rh(s) -1.52 1.61 0.08; Rh(s) 1.30 -1.14 0.08; Rh(s) 1.30 1.63 0.15; Rh(s) -4.23 1.65 0.11; Rh(s) -4.16 -1.13 0.08"}}, "run_times": ["a search for a fragment's poses with the learned potential PET-MAD (87 atoms): 1,098 s on 16 vCPUs (Intel Xeon).", "a search for a step's saddles with the learned potential PET-MAD (88 atoms): 1,825 s on 16 vCPUs (AMD EPYC).", "rev-vdW-DF2 search for a saddle and its ends in our DFT code, with the learned potential PET-MAD choosing the steps, 2 runs (88 atoms): 1,207 to 1,313 s each on 16 vCPUs (Intel Xeon).", "rev-vdW-DF2 relaxation of a slab in our DFT code (80 atoms): 67 s on 16 vCPUs (Intel Xeon).", "rev-vdW-DF2 single point on a slab in our DFT code, with a search for lower electronic states, 3 runs (80 to 88 atoms): 36 to 1,507 s each on 16 vCPUs (AMD EPYC, Intel Xeon).", "r²SCAN+rVV10 single point on a slab in our DFT code, with a search for lower electronic states, 2 runs (80 to 88 atoms): 157 to 380 s each on 16 vCPUs (AMD EPYC, Intel Xeon).", "optB88-vdW single point on a slab in our DFT code, with a search for lower electronic states, 2 runs (80 to 88 atoms): 116 to 129 s each on 16 vCPUs (AMD EPYC, Intel Xeon).", "RPBE single point on a slab in our DFT code, with a search for lower electronic states, 2 runs (80 to 88 atoms): 43 to 153 s each on 16 vCPUs (AMD EPYC, Intel Xeon).", "searches for saddles and their ends with a learned potential, and not DFT (88 atoms): 13 s on one shared H100.", "rev-vdW-DF2 force constants of an adsorbate by finite differences in our DFT code, 2 runs (88 atoms): 960 to 1,946 s each on 16 vCPUs (AMD EPYC, Intel Xeon)."]}